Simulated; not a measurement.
{"title": "Dissociative adsorption, on bare Co(0001): aniline dissociates at a bond to H", "sort": "dissociative adsorption", "process": "Steps of this sort occur in an inhibitor's adsorption for area-selective deposition. These molecules and this surface are one of many combinations that were calculated for comparison, and need not be a working process.", "equation": "aniline → NHPh* + H*", "notation": "A star marks what is bound to the surface.", "surface": "bare Co(0001)", "molecules": ["aniline"], "series": [{"series": "on several surfaces: aniline dissociates at a bond to H", "what_changes": "the surface", "here": "bare Co(0001)"}, {"series": "on bare Co(0001): HY dissociates at a bond to H", "what_changes": "the molecule HY", "here": "aniline"}], "method": {"slab": "The slab was cut from the bulk crystal, with 4 atomic layers. The lowest 2 are held at the bulk's places. The cell has r²SCAN+rVV10's own lattice constants. For this record DFT relaxed all but the 32 held atoms of the slab's 64 (Co₆₄), in a periodic cell of 9.85 by 9.85 Å at 120° (0.84 nm²) that is 25 Å high.", "dft": "Plane-wave PAW DFT in our DFT code, with a cutoff of 510 eV (around which the plane waves fade out), a 3×3 mesh of k-points shifted from Γ by 0.5 and 0.5 of a step, Gaussian smearing of 0.2 eV and a dipole correction. Each gas is one molecule in a box, at the same cutoff. Structures were converged on r²SCAN+rVV10's own forces, to 0.03 eV/Å unless a doubt says otherwise, by our optimiser, in which a learned potential only chooses the next point. Each energy is then a single point with a search for lower electronic states, magnetic ones included. That search keeps the metal's magnetic order.", "search": "Paths were searched with the potential PET-OMat (PET-OMat-S 1.0, learned from PBE with spin), with D3(BJ) added. From 2 choices of reacting atoms it relaxed 224 poses with the bonds half made, tried to climb from 32 of them to saddles, and drove the bonds from 20 other starts, and found 52 paths, repeats included. The choices were of these sorts: over one Co atom; with the molecule's H brought to a Co atom bonded to nine Co, and its N to a Co atom bonded to nine Co. A second learned potential made 157 further searches for saddles and relaxed 200 poses of the adsorbed gas. The path that is given began as the second potential's proposal. 7 of the lowest paths were then tried in DFT. The record gives one that runs downhill from the gas if there is one, and otherwise the lowest, preferring those without side reactions. Each saddle has a negative curvature in DFT, and was followed down on both sides. A lower path, or another reaction altogether, may exist. Any barrier between the gas and the path's start wasn't searched for in DFT.", "zero_point_terms": "They are harmonic, from the vibrations of 16 atoms at and around the reacting bonds, with all the others held. Each is for r²SCAN+rVV10's own states, and needn't suit a method whose value is between others.", "warnings": "The optimiser's points go through the program's interface for dynamics, which can warn of a trajectory's energy whenever the search jumps to an unrelated structure. A real change of electronic state at a given structure shows against its single point, and is then listed as a doubt."}, "known_errors": ["This sort of step missed our check against measurements. Against 10 barriers from the gas to the dissociation of H₂, CH₄ and NH₃ on elemental metals, derived from experiments, r²SCAN+rVV10 was off by 0.34 eV on average (55% of their mean size), and too low in 9. Of 24 differences over 0.3 eV between those cases, r²SCAN+rVV10 had the right sign in 24, and was off by 0.26 eV (35%) on average. Most of the references are for a rigid face, where ours relaxes. That of H₂ on Ru is on the way in from the gas, where ours is a later saddle. No precursor was checked.", "In 97 random steps of this kind, searched with one potential, a second search with twice the tries found a path more than 0.1 eV lower, or one with no barrier, in 16, where barriers averaged 0.9 eV. Three slower ones hadn't ended, and neither search can find a mechanism that wasn't among its routes.", "On our structures, mostly of non-metals, VASP's single points repeated 133 of r²SCAN+rVV10's barriers to 0.008 eV on average (1% of their mean size), and 159 reaction energies to 0.012 eV (1%). A finer k-mesh moved such values by under 0.01 eV on average (under 1%), and by 0.17 eV at most.", "Energies are electronic ones, extrapolated to no smearing, with no zero-point, thermal or entropy terms and no spin–orbit coupling. They hold for this slab and coverage, and the slab's size wasn't varied for this case."], "reacting_bonds": {"site_and_mechanism": "with the molecule's H brought to a Co atom bonded to nine Co, and its N to a Co atom bonded to nine Co (as the search began, since a pair that it drew together doesn't meet on the path)", "bonds_to_break": ["H72–N65"], "pairs_that_the_search_drew_together": ["H72–Co52", "N65–Co64"]}, "outcome": "One saddle was found on the path.", "values": [{"quantity": "barrier", "definition": "The energy of the saddle less that of the adsorbed complex. The path itself starts 0.07 eV above the latter, and no barrier between those two was calculated.", "eV": {"r²SCAN+rVV10": 0.9, "rev-vdW-DF2": 0.84, "RPBE": 0.84}, "agreement": "The slab's 2 methods with dispersion span 0.06 eV, or 7% of r²SCAN+rVV10's value.", "zero_point_term_to_add_eV": {"r²SCAN+rVV10": -0.21}}, {"quantity": "saddle's energy from the gas", "definition": "The energy of the saddle less that of the reactants apart. It's negative where the saddle lies below the gas's level.", "eV": {"r²SCAN+rVV10": -1.19, "rev-vdW-DF2": -0.98, "RPBE": 1.07}, "zero_point_term_to_add_eV": {"r²SCAN+rVV10": -0.25}}, {"quantity": "reverse barrier", "definition": "The energy of the saddle less that of the path's end.", "eV": {"r²SCAN+rVV10": 0.51, "rev-vdW-DF2": 0.44, "RPBE": 0.44}, "agreement": "The slab's 2 methods with dispersion span 0.07 eV, or 14% of r²SCAN+rVV10's value.", "zero_point_term_to_add_eV": {"r²SCAN+rVV10": -0.06}}, {"quantity": "largest rise", "definition": "Each method's own largest rise from one state to a later one, between the reactants and the products, among the states that it calculated. In r²SCAN+rVV10 it's from the adsorbed complex to the saddle.", "eV": {"r²SCAN+rVV10": 0.9, "rev-vdW-DF2": 0.84, "RPBE": 1.07}, "agreement": "The slab's 2 methods with dispersion span 0.06 eV, or 7% of r²SCAN+rVV10's value.", "zero_point_term_to_add_eV": {"r²SCAN+rVV10": -0.21}}, {"quantity": "adsorption energy", "definition": "The energy of the adsorbed complex less that of the reactants apart. It's negative where the gas binds, before it reacts. Only places near the reacting sites were searched.", "eV": {"r²SCAN+rVV10": -2.08, "rev-vdW-DF2": -1.82, "RPBE": 0.23}, "zero_point_term_to_add_eV": {"r²SCAN+rVV10": -0.04}}, {"quantity": "reaction energy", "definition": "The energy of the path's end less that of the reactants apart. It's negative where the step releases energy. The product is the minimum in which this path ends, and may not be the lowest.", "eV": {"r²SCAN+rVV10": -1.69, "rev-vdW-DF2": -1.42, "RPBE": 0.63}, "zero_point_term_to_add_eV": {"r²SCAN+rVV10": -0.19}}, {"quantity": "reaction energy to the lowest product found", "definition": "The same equation's energy, to the lowest product of a separate search over sites and conformers, which a learned potential proposed and DFT relaxed. No path to that product was calculated. This case's series take this value. Its route or site, before it relaxed: over one Co atom. In it N65 is bonded to H73, C66, Co51 and Co63; H72 is bonded to Co53, Co52 and Co49.", "eV": {"r²SCAN+rVV10": -2.29, "rev-vdW-DF2": -1.83, "RPBE": 0.34}}], "rate_constants": {"about": "log₁₀ of rates in s⁻¹ over one saddle at one site, by harmonic transition-state theory. Each takes its method's energies, and r²SCAN+rVV10's quantum vibrations of the atoms that the zero-point terms cover, with those under 50 cm⁻¹ raised to that. The spread is that of the methods with dispersion. It isn't the whole error, since tunnelling, other paths, anharmonic motion and the other atoms' entropy are left out. None is given where a barrier is too low for the theory, or from a molecule that the method binds by under 3kT. They haven't been checked against measurements, and aren't rates of growth or etching.", "tables": [{"of": "From the adsorbed complex over the saddle. The molecule can desorb instead, so this doesn't rank gases by how readily they react.", "rates": [{"celsius": 100, "log10_per_second": {"r²SCAN+rVV10": 3.5, "rev-vdW-DF2": 4.3, "RPBE": null}, "spread_in_decades": 0.8}, {"celsius": 200, "log10_per_second": {"r²SCAN+rVV10": 5.5, "rev-vdW-DF2": 6.2, "RPBE": null}, "spread_in_decades": 0.7}, {"celsius": 300, "log10_per_second": {"r²SCAN+rVV10": 6.9, "rev-vdW-DF2": 7.4, "RPBE": null}, "spread_in_decades": 0.5}, {"celsius": 400, "log10_per_second": {"r²SCAN+rVV10": 7.8, "rev-vdW-DF2": 8.3, "RPBE": null}, "spread_in_decades": 0.5}]}, {"of": "Backwards from the path's end over the saddle.", "rates": [{"celsius": 100, "log10_per_second": {"r²SCAN+rVV10": 6.6, "rev-vdW-DF2": 7.5, "RPBE": 7.5}, "spread_in_decades": 0.9}, {"celsius": 200, "log10_per_second": {"r²SCAN+rVV10": 7.9, "rev-vdW-DF2": 8.6, "RPBE": 8.6}, "spread_in_decades": 0.7}, {"celsius": 300, "log10_per_second": {"r²SCAN+rVV10": 8.8, "rev-vdW-DF2": 9.4, "RPBE": 9.4}, "spread_in_decades": 0.6}, {"celsius": 400, "log10_per_second": {"r²SCAN+rVV10": 9.4, "rev-vdW-DF2": 9.9, "RPBE": 9.9}, "spread_in_decades": 0.5}]}]}, "states": {"about": "All of these are r²SCAN+rVV10's, unless a key names another method. An atom's number is its place in the cell, and a bonded neighbour is any atom within about 1.3 times the sum of the covalent radii, which at a saddle can be a mere contact. Energies count from the surface before the step, with any arriving gas far away. An imaginary wavenumber is from DFT's curvature along a direction that the optimiser's model gave, so its size is a lower limit. Atoms' moments are Hirshfeld's. Where a molecule has no bound empty level, its LUMO is a state of its box. A d band's centre is taken from 10 eV below the Fermi level to 5 eV above. The dipole is the whole cell's, and is positive where its positive end is on top.", "in_order": [{"state": "the surface before the step", "is": "a minimum", "bonded_neighbours_Å": {"Co52": "9 Co at 2.39 to 2.46", "Co64": "9 Co at 2.39 to 2.46"}, "bader_charges_e": {"Co52": -0.02, "Co64": -0.02}, "moments_muB": {"cell": 114.57, "Co52": 1.8, "Co64": 1.8}, "work_function_eV": 5.11, "d_band_centres_from_the_fermi_level_eV": {"Co52": -1.72, "Co64": -1.72}, "cell's_moment_by_method_muB": {"r²SCAN+rVV10": 114.6, "rev-vdW-DF2": 106.6, "RPBE": 107.5}, "dipole_e_Å": 0.02}, {"state": "the arriving gas", "is": "a molecule of C₆H₇N", "lengths_Å": {"H72–N65": 1.01}, "bonded_neighbours_Å": {"N65": "H72 1.01, H73 1.01, C66 1.39", "H72": "N65 1.01"}, "bader_charges_e": {"N65": -1.15, "H72": 0.39}, "homo_lumo_gap_eV": {"r²SCAN+rVV10": 4.29}}, {"state": "the adsorbed complex", "is": "a minimum off the path, the lowest that was found with the gas whole, which may lie at another site", "energy_eV": -2.08, "lengths_Å": {"H72–N65": 1.01, "C69–Co57": 2.02, "C67–Co56": 2.05}, "bonded_neighbours_Å": {"Co56": "C67 2.05, 9 Co at 2.43 to 2.60", "Co57": "C69 2.02, 9 Co at 2.44 to 2.55", "N65": "H72 1.01, H73 1.01, C66 1.41, Co52 2.15", "C67": "H74 1.08, C66 1.42, C68 1.44, Co56 2.05", "C69": "H76 1.08, C70 1.43, C68 1.43, Co57 2.02", "H72": "N65 1.01"}, "bader_charges_e": {"Co56": 0.12, "Co57": 0.14, "N65": -1.17, "C67": -0.12, "C69": -0.12, "H72": 0.41, "sum over the atoms from the gas": -0.48}, "moments_muB": {"cell": 114.23, "Co56": 1.63, "Co57": 1.59, "N65": 0.01, "C67": -0.06, "C69": -0.06, "H72": 0.0}, "work_function_eV": 3.24, "dipole_e_Å": 0.89, "other_bonds_since_the_reactants": "Co52–N65, Co53–C71, Co56–C67 and Co57–C69 formed"}, {"state": "the path's start", "is": "a minimum", "energy_eV": -2.02, "lengths_Å": {"H72–N65": 1.01, "H72–Co52": 3.72, "N65–Co64": 2.68}, "other_bonds_since_the_reactants": "Co57–C69, Co60–C70, Co60–C71, Co61–C67 and Co61–C68 formed"}, {"state": "the saddle", "is": "a saddle", "energy_eV": -1.19, "lengths_Å": {"H72–N65": 1.51, "H72–Co52": 2.96, "N65–Co64": 2.23}, "imaginary_wavenumber_per_cm": 1161, "bonded_neighbours_Å": {"Co52": "9 Co at 2.37 to 2.48", "Co64": "H72 1.71, N65 2.23, 9 Co at 2.45 to 2.54", "N65": "H73 1.02, C66 1.36, Co64 2.23", "H72": "Co64 1.71"}, "bader_charges_e": {"Co52": -0.03, "Co64": 0.14, "N65": -1.11, "H72": -0.02, "sum over the atoms from the gas": -0.77}, "moments_muB": {"cell": 114.24, "Co52": 1.82, "Co64": 1.67, "N65": -0.03, "H72": -0.03}, "work_function_eV": 3.99, "dipole_e_Å": 0.54, "other_bonds_since_the_reactants": "Co57–C69, Co60–C70, Co60–C71, Co61–C67 and Co61–C68 formed"}, {"state": "the path's end", "is": "a minimum", "energy_eV": -1.69, "lengths_Å": {"H72–N65": 2.53, "H72–Co52": 3.2, "N65–Co64": 2.03}, "bonded_neighbours_Å": {"Co52": "9 Co at 2.37 to 2.49", "Co64": "N65 2.03, 9 Co at 2.43 to 2.62", "N65": "H73 1.02, C66 1.36, Co64 2.03", "H72": "Co63 1.68, Co59 1.69"}, "bader_charges_e": {"Co52": 0.0, "Co64": 0.31, "N65": -1.12, "H72": -0.33, "sum over the atoms from the gas": -1.12}, "moments_muB": {"cell": 114.56, "Co52": 1.84, "Co64": 1.79, "N65": 0.02, "H72": -0.01}, "work_function_eV": 4.1, "dipole_e_Å": 0.49, "other_bonds_since_the_reactants": "Co57–C68, Co57–C69, Co59–H72, Co60–C70, Co60–C71, Co61–C67 and Co63–H72 formed"}]}, "structures": {"about": "Positions in Å of the reacting groups and the atoms that hold them, with the vacuum along +z. The slab is periodic in its plane, so two bonded atoms may be printed a cell apart. The minima and saddles are r²SCAN+rVV10's.", "the path's start": "Co52 -2.45 7.11 11.96; Co57 -8.66 9.27 12.10; Co59 -6.16 4.96 11.95; Co60 -7.41 7.05 12.11; Co61 -6.11 9.29 12.11; Co63 -3.69 4.97 11.96; Co64 -4.90 7.09 12.01; N65 -4.99 7.13 14.70; C66 -6.12 7.79 14.31; C67 -6.10 9.22 14.18; C68 -7.35 9.92 14.02; C69 -8.60 9.23 14.11; C70 -8.58 7.80 14.02; C71 -7.35 7.07 14.18; H72 -4.95 6.13 14.55; H73 -4.10 7.60 14.54; H74 -5.24 9.75 14.55; H75 -7.34 10.99 14.26; H76 -9.48 9.74 14.48; H77 -9.50 7.26 14.25; H78 -7.38 6.05 14.54", "the saddle": "Co52 -2.45 7.11 11.95; Co57 -8.65 9.26 12.10; Co59 -6.15 4.94 11.98; Co60 -7.43 7.05 12.07; Co61 -6.12 9.31 12.09; Co63 -3.69 4.96 12.00; Co64 -4.90 7.10 12.11; N65 -4.94 6.91 14.33; C66 -6.04 7.68 14.16; C67 -6.01 9.13 14.14; C68 -7.24 9.87 14.07; C69 -8.51 9.21 14.13; C70 -8.53 7.78 14.02; C71 -7.32 7.01 14.10; H72 -4.78 5.84 13.27; H73 -4.09 7.45 14.46; H74 -5.11 9.63 14.49; H75 -7.20 10.93 14.34; H76 -9.37 9.73 14.52; H77 -9.46 7.27 14.27; H78 -7.36 5.99 14.48", "the path's end": "Co52 -2.43 7.10 11.96; Co57 -8.67 9.29 12.11; Co59 -6.17 4.97 11.98; Co60 -7.42 7.09 12.11; Co61 -6.13 9.32 12.05; Co63 -3.69 4.97 11.97; Co64 -4.84 7.12 12.27; N65 -4.74 7.62 14.24; C66 -5.98 8.15 14.14; C67 -6.24 9.57 14.11; C68 -7.59 10.05 14.06; C69 -8.70 9.16 14.15; C70 -8.45 7.75 14.11; C71 -7.12 7.24 14.15; H72 -4.92 5.40 13.02; H73 -4.06 8.36 14.42; H74 -5.46 10.24 14.45; H75 -7.76 11.11 14.28; H76 -9.66 9.53 14.51; H77 -9.26 7.08 14.37; H78 -6.94 6.24 14.52"}, "run_times": ["search for the step's paths with the learned potential PET-OMat and D3(BJ) (78 atoms): 1,251 s on 16 vCPUs (AMD EPYC).", "first guesses at the step's saddles with the learned potential PET-OMat and D3(BJ) (78 atoms): 152 s on 16 vCPUs (AMD EPYC).", "searches for saddles and their ends with a learned potential, and not DFT, 3 runs (78 atoms): 24 to 103 s each on one shared H100.", "turning groups about their bonds, with no energies: 4 s on 4 vCPUs (AMD EPYC).", "relaxations with a learned potential, and not DFT, 2 runs (78 atoms): 53 to 58 s each on one shared H100.", "checks of the proposed structures with the learned potential PET-OMat and D3(BJ), 2 runs (78 atoms): 17 to 50 s each on 8 vCPUs (Intel Xeon).", "r²SCAN+rVV10 relaxation in our DFT code, with the learned potential PET-OMat choosing the steps, 7 runs (64 to 78 atoms): 420 to 1,479 s each on 16 vCPUs (AMD EPYC).", "r²SCAN+rVV10 single point in our DFT code, with a search for lower electronic states, 10 runs (64 to 78 atoms): 284 to 544 s each on 16 vCPUs (AMD EPYC, Intel Xeon).", "r²SCAN+rVV10 relaxation of a molecule in our DFT code, with the learned potential PET-MAD choosing the steps (14 atoms): 29 s on 8 vCPUs (AMD EPYC).", "r²SCAN+rVV10 single point of a molecule in our DFT code, with a search for lower electronic states (14 atoms): 40 s on 8 vCPUs (AMD EPYC).", "r²SCAN+rVV10 search for saddles and their ends in our DFT code, with the learned potential PET-OMat choosing the steps (78 atoms): 11,350 s on 16 vCPUs (AMD EPYC).", "search for the lowest product with the learned potential PET-OMat and D3(BJ) (78 atoms): 356 s on 16 vCPUs (AMD EPYC).", "rev-vdW-DF2 single point in our DFT code, with a search for lower electronic states, 2 runs (64 to 78 atoms): 199 to 261 s each on 16 vCPUs (AMD EPYC, Intel Xeon).", "RPBE single point in our DFT code, with a search for lower electronic states, 2 runs (64 to 78 atoms): 143 to 207 s each on 16 vCPUs (AMD EPYC).", "rev-vdW-DF2 single point of a molecule in our DFT code, with a search for lower electronic states (14 atoms): 44 s on 8 vCPUs (Intel Xeon).", "RPBE single point of a molecule in our DFT code, with a search for lower electronic states (14 atoms): 23 s on 8 vCPUs (Intel Xeon).", "rev-vdW-DF2 single points on 3 structures in our DFT code, with a search for lower electronic states (78 atoms): 810 s on 16 vCPUs (AMD EPYC).", "RPBE single points on 3 structures in our DFT code, with a search for lower electronic states (78 atoms): 1,703 s on 16 vCPUs (Intel Xeon).", "r²SCAN+rVV10 force constants by finite differences in our DFT code, 4 runs (64 to 78 atoms): 842 to 6,395 s each on 16 vCPUs (AMD EPYC).", "r²SCAN+rVV10 force constants by finite differences in our DFT code (14 atoms): 558 s on 8 vCPUs (Intel Xeon)."]}